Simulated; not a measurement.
{"material": "amorphous Si₄₉Y₃₀B₂₁ oxide", "family": "silicate glasses and oxynitrides", "design": {"base": "Si", "second": "B", "second_percent": 21, "third": "Y", "third_percent": 30, "fourth": null, "fourth_percent": 0, "nitrogen": 0}, "nominal_atomic_percent": {"B": 7.65, "O": 63.57, "Si": 17.85, "Y": 10.93}, "method": "One cell of this glass, which learned potentials quenched from the melt and DFT then relaxed. One cell's values scatter about the glass's. Springs kept the hot anions from pairing. So fast a quench leaves more disorder than a real glass has, and the composition may really crystallise or unmix. VASP then calculated the cells in r²SCAN+rVV10 at one k-point, without spin. A learned potential proposes how the ions follow a strain or a field, and directions in which it slides are pinned. That can leave one cell's modulus a fifth too high. The moduli are Voigt's averages, an upper bound. Neighbours are counted within 1.32 times the cation's usual distance to its three nearest anions, and their means are over the cations. The mean bond length averages each kind of bond's median. The formation energy is from the elements' crystals and molecules, with no correction. The electrons' responses are plain r²SCAN's. The spectrum is of independent electrons on a finer mesh, with the empty bands raised by HSE06's shift. Tauc's line is fitted where α is 30,000 to 200,000 per cm, and no gap is given where it ends well below the cells' lowest transitions. The index is at 633 nm, from ε∞ in a finite field, with that spectrum's dispersion.", "check_against_measurements": {"summary": "Against measurements on dense films and bulk glasses of oxides and oxynitrides, this method's mean error, and its root-mean-square error in a change, were: density 1% low and 5% (45 cases); Young's modulus 18% low and 21% (29 cases); index 1% high and 3% (34 cases); dielectric constant κ 3% low and 37% (76 cases); Tauc gap 13% low and 23% (31 cases, and 1 with no value). Over amorphous materials of all sorts, they were 1% high and 2% for 50 bond lengths, and 1% high and 13% for 53 coordination numbers. No formation energy or thermal conductivity was compared.", "properties": {"density": {"bar": "met", "least_change_taken_as_resolved": "12%"}, "Young's modulus": {"bar": "missed, with an error in a change of 21% (23% among films), against a bar of 11% and 64% for predicting no change", "least_change_taken_as_resolved": "26%"}, "refractive index": {"bar": "missed, with an error in a change of 4.1% among films, against a bar of 3.5% and 19% for predicting no change", "least_change_taken_as_resolved": "7%"}, "dielectric constant κ": {"bar": "missed, with an error in a change of 37% (45% among films), against a bar of 15% and 90% for predicting no change", "least_change_taken_as_resolved": "57%"}, "Tauc gap": {"bar": "missed, with an error in a change of 23%, against a bar of 9% and 39% for predicting no change", "least_change_taken_as_resolved": "26%"}, "mean bond length": {"bar": "missed, with an error in a change of 2.7% among films, against a bar of 2% and 22% for predicting no change", "least_change_taken_as_resolved": "4%"}, "mean coordination number": {"bar": "missed, with an error in a change of 13% (15% among films), against a bar of 10% and 69% for predicting no change", "least_change_taken_as_resolved": "17%"}}}, "atoms_in_the_cell": {"B": 7, "O": 63, "Si": 18, "Y": 11}, "density_g_per_cm3": 3.279, "youngs_modulus_gpa": 67.941, "mean_coordination": 4.417, "mean_bond_length_angstrom": 1.873, "formation_energy_ev_per_atom": -3.161, "bulk_modulus_gpa": 55.052, "shear_modulus_gpa": 26.246, "failures": [], "structure_from_the_learned_potential": {"cubic_cell_side_angstrom": 10.928, "positions_angstrom": {"B": [[7.505, 4.822, 4.436], [8.853, 9.072, 8.387], [8.458, 3.544, 0.683], [7.375, 5.314, 10.241], [3.413, 2.998, 4.653], [3.702, 10.106, 0.021], [3.213, 5.875, 0.444]], "O": [[3.458, 8.35, 3.41], [3.376, 4.229, 4.024], [2.874, 10.511, 5.434], [4.314, 7.766, 5.893], [6.918, 1.615, 9.234], [4.177, 9.597, 1.098], [0.355, 8.481, 4.105], [7.389, 6.154, 4.308], [0.94, 9.007, 10.05], [4.591, 3.565, 1.728], [3.201, 10.52, 9.905], [8.059, 8.698, 4.769], [0.226, 1.986, 2.127], [9.428, 9.667, 10.883], [7.309, 10.67, 1.759], [7.189, 3.077, 1.161], [3.097, 0.122, 2.888], [9.393, 1.577, 7.846], [4.438, 2.609, 5.449], [2.793, 5.411, 1.684], [6.276, 7.918, 1.961], [2.392, 5.33, 7.408], [6.57, 7.643, 6.972], [10.615, 6.205, 0.545], [7.963, 10.098, 8.326], [10.189, 9.296, 8.12], [4.598, 1.417, 8.322], [8.467, 7.816, 8.77], [0.513, 6.903, 8.478], [10.886, 5.395, 3.253], [9.201, 4.274, 1.753], [10.822, 4.582, 7.752], [9.467, 10.115, 3.197], [0.773, 0.143, 3.98], [9.133, 7.026, 2.49], [5.324, 4.833, 6.698], [4.421, 6.569, 0.349], [9.563, 10.765, 5.841], [2.587, 5.624, 10.231], [6.972, 5.778, 8.99], [1.828, 8.941, 7.491], [7.41, 0.32, 4.434], [5.138, 5.864, 2.742], [8.776, 4.332, 4.726], [9.308, 2.36, 0.277], [5.029, 9.87, 7.267], [5.721, 1.571, 2.772], [0.888, 3.108, 10.69], [0.597, 6.553, 5.869], [5.421, 9.969, 3.481], [8.589, 5.965, 6.843], [6.906, 5.907, 0.472], [5.146, 3.725, 9.613], [0.935, 0.758, 7.162], [0.162, 0.592, 10.726], [4.493, 7.562, 8.594], [6.416, 3.994, 4.405], [5.169, 1.569, 0.167], [6.879, 2.64, 6.558], [0.581, 9.62, 1.664], [8.331, 4.353, 10.352], [10.309, 2.369, 5.639], [2.339, 2.153, 4.45]], "Si": [[9.991, 5.753, 1.926], [0.016, 2.082, 0.566], [5.044, 8.242, 7.293], [0.885, 5.776, 7.247], [8.65, 10.192, 4.652], [5.731, 2.471, 1.409], [0.659, 8.522, 8.511], [5.383, 2.165, 9.556], [3.967, 9.695, 2.751], [10.4, 1.07, 6.635], [0.094, 9.916, 0.146], [2.315, 0.524, 4.264], [5.701, 6.565, 1.334], [0.148, 9.794, 3.224], [7.638, 6.762, 7.847], [5.745, 3.578, 5.846], [3.944, 4.73, 2.6], [6.513, 0.213, 3.042]], "Y": [[2.208, 8.184, 5.355], [8.261, 8.756, 1.546], [10.513, 3.286, 3.651], [8.78, 0.715, 9.777], [6.506, 0.583, 7.313], [5.868, 7.667, 4.317], [2.916, 0.029, 7.659], [0.519, 5.026, 9.96], [8.945, 3.684, 6.93], [9.578, 6.793, 4.724], [4.263, 5.404, 8.534]]}}, "structure_relaxed_by_dft": {"cubic_cell_side_angstrom": 10.914, "positions_angstrom": {"B": [[7.489, 4.807, 4.417], [8.853, 9.058, 8.386], [8.456, 3.534, 0.681], [7.355, 5.299, 10.229], [3.4, 2.997, 4.654], [3.713, 10.083, 10.908], [3.197, 5.888, 0.455]], "O": [[3.44, 8.333, 3.391], [3.365, 4.225, 4.018], [2.884, 10.498, 5.411], [4.302, 7.755, 5.886], [6.909, 1.603, 9.235], [4.172, 9.582, 1.083], [0.328, 8.468, 4.116], [7.382, 6.141, 4.284], [0.96, 8.987, 10.042], [4.584, 3.584, 1.71], [3.224, 10.494, 9.857], [8.036, 8.689, 4.771], [0.245, 1.991, 2.133], [9.416, 9.637, 10.853], [7.298, 10.672, 1.76], [7.182, 3.053, 1.154], [3.082, 0.121, 2.863], [9.382, 1.582, 7.853], [4.42, 2.613, 5.463], [2.772, 5.422, 1.695], [6.268, 7.919, 1.964], [2.396, 5.302, 7.403], [6.559, 7.638, 6.964], [10.616, 6.177, 0.533], [7.962, 10.085, 8.321], [10.192, 9.275, 8.111], [4.599, 1.433, 8.305], [8.465, 7.797, 8.759], [0.526, 6.888, 8.46], [10.864, 5.388, 3.25], [9.177, 4.274, 1.752], [10.803, 4.566, 7.731], [9.44, 10.116, 3.199], [0.764, 0.142, 3.975], [9.123, 7.026, 2.475], [5.33, 4.847, 6.697], [4.413, 6.572, 0.359], [9.54, 10.753, 5.847], [2.578, 5.629, 10.221], [6.954, 5.775, 8.981], [1.843, 8.93, 7.47], [7.388, 0.331, 4.438], [5.125, 5.867, 2.75], [8.754, 4.308, 4.723], [9.321, 2.362, 0.275], [5.035, 9.867, 7.24], [5.693, 1.583, 2.78], [0.929, 3.085, 10.663], [0.599, 6.532, 5.853], [5.405, 9.959, 3.473], [8.571, 5.957, 6.823], [6.892, 5.892, 0.479], [5.172, 3.735, 9.62], [0.934, 0.744, 7.147], [0.169, 0.58, 10.722], [4.482, 7.566, 8.593], [6.388, 3.985, 4.395], [5.139, 1.566, 0.17], [6.868, 2.645, 6.558], [0.57, 9.589, 1.669], [8.317, 4.34, 10.331], [10.29, 2.365, 5.639], [2.331, 2.149, 4.442]], "Si": [[9.975, 5.746, 1.915], [0.044, 2.075, 0.567], [5.033, 8.239, 7.283], [0.889, 5.757, 7.23], [8.627, 10.183, 4.656], [5.713, 2.473, 1.406], [0.683, 8.508, 8.5], [5.379, 2.166, 9.549], [3.955, 9.678, 2.732], [10.383, 1.067, 6.636], [0.099, 9.889, 0.147], [2.308, 0.523, 4.247], [5.695, 6.561, 1.34], [0.133, 9.778, 3.224], [7.625, 6.753, 7.836], [5.73, 3.578, 5.846], [3.931, 4.732, 2.599], [6.49, 0.226, 3.042]], "Y": [[2.203, 8.166, 5.34], [8.242, 8.753, 1.542], [10.511, 3.279, 3.661], [8.767, 0.715, 9.782], [6.514, 0.58, 7.3], [5.869, 7.657, 4.324], [2.927, 0.053, 7.629], [0.531, 4.997, 9.932], [8.924, 3.679, 6.927], [9.568, 6.78, 4.711], [4.252, 5.404, 8.543]]}}, "run_times": ["melt and quench on the learned potential PET-MAD-S 1.6 (with VASP's single points, to correct its pressure), 6 runs (96 to 104 atoms): 2,963 to 4,777 s each on 4 vCPUs (AMD EPYC, Intel Xeon).", "r²SCAN+rVV10 relaxation in VASP, 6 runs (96 to 104 atoms): 396 to 766 s each on 16 vCPUs (AMD EPYC).", "r²SCAN response to a field in VASP, 4 runs (96 to 104 atoms): 1,281 to 2,019 s each on 16 vCPUs (AMD EPYC).", "r²SCAN+rVV10 force constants in VASP, 4 runs (96 to 104 atoms): 467 to 802 s each on 16 vCPUs (AMD EPYC).", "r²SCAN+rVV10 elastic constants in VASP, 6 runs (96 to 104 atoms): 717 to 1,275 s each on 16 vCPUs (AMD EPYC).", "HSE06 levels in VASP, 4 runs (96 to 104 atoms): 206 to 394 s each on 16 vCPUs (AMD EPYC, Intel Xeon).", "r²SCAN optical spectrum in VASP, 4 runs (96 to 104 atoms): 670 to 805 s each on 16 vCPUs (AMD EPYC, Intel Xeon).", "r²SCAN response to a field in VASP (again, by damped steps, as the Born charges had missed their sum rule) (99 atoms): 2,436 s on 16 vCPUs (AMD EPYC)."]}